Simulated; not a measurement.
{"series": "The residual resistivity of TiSi2 (C54) with Ni on sites of Ti", "what_changes": "their number", "about": "These values are gathered from the members' own records, and the series may have further members that aren't given here. A pair of members is compared in the methods that have both. The methods disagree on it if two put it in opposite orders, each by more than any stated margin, and it's otherwise too close to tell if one is within that margin. Signs are counted likewise. A percentage is null where the mean size is within the margin. Agreement between methods doesn't show that they're right.", "quantities": [{"quantity": "the residual resistivity, in µΩ·cm", "methods_and_checks": ["The Kubo–Greenwood formula on plane-wave DFT in VASP, with our own extrapolation from an added scattering rate η to none, in three random supercells of about 200 sites, with their atoms at rest after relaxations by a learned potential and then PBEsol. The cells' scatter leaves a value unsure by several per cent or more, in all the methods alike, so close members' order is unsure. We didn't calculate whether a crystal would hold so much disorder. We compared about 680 of our results with about 3 defects for each 100 sites, in PBEsol, with the dilute limit by another method and program, which they needn't match exactly. In hosts with ample carriers, about 530 defects with no spin gave a median of 0.99 times that limit, with four fifths between 0.78 and 1.22 times, and all between 0.3 and 2.5. Another 70 weak scatterers, whose limit is under 5 µΩ·cm, gave 0.8 to 2.3 times, and 34 that were run with spin 0.2 to 1.9. In semimetals and other hosts with few carriers, 46 gave 0.1 to 3.3 times. That leaves out the cases that we call unresolved and ten whose guests lay in another place, and no larger amount was compared. The functionals share these errors, so their spread is no bound on them. This method narrowly passed its lab check on crystals. r²SCAN (or PBEsol, for three with moments) was off by a factor of 1.32 on average, where our limit for passing is 1.35, against the measured residual resistivities of 21 crystals with 2 to 26% of vacancies or solutes. It gave 0.6 to 1.3 times the measured value, but 3.5 times for one nitride whose perfect crystal is unstable. It put in the right order all ten pairs that differ only in amount, and whose measured values differ by over 20%. None had interstitials or exchanged atoms, and none was of NiAl, TiN, Ru, Mo, Rh or Ir."], "members": [{"member": "2.9 for each 100 of all its sites, which is 9% of its Ti sites", "r²SCAN": 111.0, "PBEsol": 113.0, "LDA": 114.0}, {"member": "11.9 for each 100 of all its sites, which is 36% of its Ti sites", "r²SCAN": 183.0, "PBEsol": 181.0, "LDA": 181.0}], "agreement": {"margin": 2.0, "all methods": {"on_each_member's_sign": {"agree": 2, "disagree": 0}, "on_each_pair's_order": {"agree": 1, "disagree": 0}}, "PBEsol against r²SCAN": {"on_each_member's_sign": {"agree": 2, "disagree": 0}, "on_each_pair's_order": {"agree": 1, "disagree": 0}, "mean_difference": 0.0, "mean_absolute_difference_as_percent_of_the_mean_size": 1.4, "mean_absolute_difference_in_changes_between_members_as_percent_of_their_mean_size": 5.6}, "LDA against r²SCAN": {"on_each_member's_sign": {"agree": 2, "disagree": 0}, "on_each_pair's_order": {"agree": 1, "disagree": 0}, "mean_difference": 0.5, "mean_absolute_difference_as_percent_of_the_mean_size": 1.7, "mean_absolute_difference_in_changes_between_members_as_percent_of_their_mean_size": 6.9}}}]}